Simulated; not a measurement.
{"formula": "K2LiInAs2", "space_group": "Cmce", "property": "band gap", "method": {"name": "HSE06, without phonons or spin–orbit coupling, but for the values that name the coupling", "program": "dft", "known_error": "In our tests on 150 semiconductors to which it gave 1 to 4 eV, HSE06 missed the measured gap by 0.3 eV on average, and was up to about 1 eV too narrow in ionic ones."}, "notes": ["In our tests on 16 gaps under 4 eV, HSE06 with the coupling was 0.2 eV narrower than measured on average, and it can be 1 eV narrower in an ionic crystal.", "Coordinates of k are in the reciprocal axes of the conventional cell."], "values": {"band_gap_eV": 1.42, "gap_type": "indirect", "valence_top_at": "zone-boundary point k = (0, 1, 0)", "conduction_bottom_at": "Γ", "least_direct_gap_eV": 1.45, "least_direct_gap_at": "Γ", "band_gap_with_spin_orbit_eV": 1.36}, "structure": {"cell": {"a": 12.818, "b": 15.461, "c": 6.367}, "sites": [["K", "8e", 0.25, 0.1766, 0.25], ["K", "8f", 0, 0.1741, 0.7263], ["Li", "8d", 0.3805, 0, 0], ["In", "8d", 0.1319, 0, 0], ["As", "8e", 0.25, 0.3987, 0.25], ["As", "8f", 0, 0.0984, 0.2312]], "relaxed_in": "r²SCAN+rVV10", "starting_structure": "a measured one from the Crystallography Open Database"}, "ground_state": {"method": "r²SCAN+rVV10", "program": "dft", "energy_above_hull_meV_per_atom": 0, "band_gap_eV": 1.16, "magnetic_order": "none"}, "notes_on_the_results": {"notes": ["The gap with spin–orbit coupling is HSE06's, less the 0.06 eV that the coupling takes from the gap in r²SCAN on this structure."]}, "run_times": {"this_property": ["HSE06 single point with band energies (24 atoms, 45 k-points, bands at 2 k-points): 58 s on 32 vCPUs (AMD EPYC).", "r²SCAN single point (24 atoms, 16 k-points): 22 s on 4 vCPUs (AMD EPYC).", "r²SCAN single point (24 atoms, 72 k-points): 12 s on 16 vCPUs (AMD EPYC).", "r²SCAN single point with band energies (24 atoms, 16 k-points, bands at 31 k-points): 12 s on 16 vCPUs (AMD EPYC).", "r²SCAN single point with band energies, 3 runs (24 atoms, 16 k-points): from 27 s (bands at 9 k-points) to 31 s (bands at 5 k-points) on 4 vCPUs (AMD EPYC), summing to 86 s.", "r²SCAN+SOC single point with band energies (24 atoms, 16 k-points, with a search for the band edges over many further k-points): 31 s on 16 vCPUs (AMD EPYC).", "Together these used 53 vCPU-minutes.", "Of these, the runs added for a study of the band edges with spin–orbit coupling (methods run: r²SCAN, r²SCAN+SOC) used 22 vCPU-minutes.", "A calculation may also rest on runs that weren't added for it."]}}